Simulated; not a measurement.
{"formula": "NaAlGe", "space_group": "P4/nmm", "property": "sound speeds, the Debye temperature, and rough estimates of the thermal conductivity", "method": {"name": "Christoffel's equation for sound, starting from the crystal as relaxed in optB86b-vdW", "program": "VASP 6.6.1", "run_in": "optB86b-vdW", "by_quantity": ["Debye temperature, longitudinal speed of sound, transverse speed of sound: optB86b-vdW, from the elastic constants"], "in_general": "The elastic constants, from strained cells in the ground state's own method, give the speeds and the Debye temperature. Cahill's model gives the conductivity of a glass, and Slack's formula a rough one for the crystal, with no scattering calculated and the anharmonicity guessed from Poisson's ratio. In our test on 51 measured crystals, with r²SCAN's elastic constants, Slack's was typically off by a factor of 2.6, either way. The ground state's own program gives the stresses. Our own scripts fit the elastic constants to them, and apply the published formulas."}, "values": {"longitudinal_sound_speed_of_a_polycrystal_in_km/s": 4.64, "shear_sound_speed_of_a_polycrystal_in_km/s": 2.66, "Debye_mean_of_the_sound_speeds_in_km/s": 2.95, "highest_sound_speed_in_any_direction_in_km/s": 5.09, "lowest_sound_speed_in_any_direction_in_km/s": 2.33, "acoustic_impedance_of_a_polycrystal_in_MRayl": 14.8, "Debye_temperature_from_the_elastic_constants_in_K": 317, "least_lattice_thermal_conductivity_at_300_K_by_Cahill's_model_in_W/(m_K)": 0.67, "lattice_thermal_conductivity_at_300_K_by_Slack's_formula_in_W/(m_K)": null}, "structure": {"origin_choice": 2, "cell": {"a": 4.161, "c": 7.354}, "sites": [["Na", "2c", 0.25, 0.25, 0.3616], ["Al", "2a", 0.75, 0.25, 0], ["Ge", "2c", 0.25, 0.25, 0.7835]], "relaxed_in": "optB86b-vdW", "starting_structure": "a measured one from the Crystallography Open Database"}, "notes_on_the_results": {"notes": ["Sound, from the elastic constants by VASP's optB86b-vdW: in a polycrystal 4.64 km/s lengthwise and 2.66 in shear, from a bulk modulus of 38.8 GPa, a shear modulus of 22.6 GPa and a density of 3.20 g/cm³. Its acoustic impedance is 14.8 MRayl.", "The three waves' speeds in km/s are 5.09, 2.55 and 2.33 along a; 4.52, 2.55 and 2.55 along c. Over all directions they range from 2.33 to 5.09.", "Debye temperature: 317 K, from a mean speed of 2.95 km/s, which is over the single crystal's directions and weights the slowest waves most.", "Cahill's model gives 0.67 W/(m K) at 300 K for the conductivity that its lattice would have as a glass, which is roughly the least that it could have.", "In optB86b-vdW it is a metal, whose electrons carry and scatter heat, so Slack's estimate is left out."]}, "run_times": {"this_calculation": ["The learned potential PET-OMat, finite-difference Hessian to precondition DFT's relaxation, 4 runs (6 atoms): 7 to 10 s each on 4 vCPUs (Intel Xeon), summing to 33 s.", "VASP, optB86b-vdW relaxation in a fixed cell for the elastic constants, 4 runs (6 atoms, 2,304 k-points, 3 steps): 4.2 to 13 min each on 16 vCPUs, summing to 34 min.", "Together these used 9.0 vCPU-hours."]}}